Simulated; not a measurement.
{"property": "core-level binding energies and their shifts (XPS)", "surface": "amorphous HfO₂ with 6.7 OH per nm²", "species": "pyrrole (pyrrole), adsorbed whole. Its C is near enough to the surface's Hf for a long or partial bond.", "structure_from": "r²SCAN+rVV10 in our DFT code relaxed it, after a search with a learned potential. It's the lowest structure found in which the adsorbate stays whole, and its reactions, which may lead lower, weren't searched for. In that functional it lies at -0.88 eV from the clean slab and the free adsorbate.", "series": ["Core levels after adsorption of aromatic rings on amorphous HfO₂ with 6.7 OH per nm², changing the ring", "Core levels after adsorption of pyrrole on hydroxylated amorphous oxides, changing the oxide"], "slab": "The slab was cut from a glass that the learned potential PET-MAD-S 1.6 quenched from the melt, and that r²SCAN+rVV10 relaxed to zero stress. Its lower part is held, and carries three split water molecules. That potential placed the water, and annealed the slab, and r²SCAN+rVV10 then chose among several forms. Here its cell has 63 O, 28 Hf, 19 H, 4 C and N in all, on 1.19 nm², which makes 0.84 of the added species per nm². This is one patch of 1.2 nm² of one glass, whose sites differ from each other and from other patches'.", "definition": "A binding energy is the energy that takes one electron out of that atom's core shell, with the other electrons relaxed and the nuclei held, as in the main line of an X-ray photoelectron spectrum (XPS). It counts from the clean face's vacuum level, with the substrate's own lines held where they are on the clean face, as spectra are aligned in practice. A measured spectrum counts from the sample's Fermi level, and so lies several eV lower, so it's the distances between the lines here, the substrate's included, that compare with one. A shift is this line less the other, so that a positive one is a higher binding energy. Its initial-state part is the change in the depth of the shell's Kohn–Sham level without a hole, and its final-state part is the rest, which is negative where the hole is better screened. Satellites, multiplets and vibrations are left out.", "method": "Plane-wave PAW DFT in VASP 6.6.1, in r²SCAN, HSE06 and PBEsol, all on that one structure, with a cutoff of 450 eV, real-space projectors, Gaussian smearing of 0.05 eV, the Γ point, and the Coulomb kernel cut off across the vacuum. The PAW files are O, Hf_sv_GW, H, C and N_GW. Each energy is the difference of two self-consistent total energies, with and without the hole (ΔSCF). The hole is spherical and has no spin, and the rest of the core is frozen. The runs have no spin. The electron leaves the slab. Our own classical correction turns the thin slab, with a hole in every cell, into a thick solid with one hole. It treats the hole as a charge in a layered dielectric (after Komsa and Pasquarello, Phys. Rev. Lett. 110, 095505, 2013), whose permittivity is the slab's own answer to a field in r²SCAN. With a hole the bands' fillings are held, with few or no empty bands, so VASP's warnings of too few bands and of their order are expected. The energy is minimised until a step gains under 3 meV, or for at most 16 steps (twice, if those still gain over 30), in PBEsol from the ground state's orbitals, and then in each other functional from the last one's. That aims at the state which grows out of the ground state, though where the hole pulls an empty level down, electrons can drift into it. Charges are Bader's, from critic2, and count the hole's own. They're only a rough guide to a shift, since a hole makes its atom's basin swell, and the border between two atoms of one element moves easily. So a species' gain of Bader electrons overstates what the hole draws from the slab, most of all where its atom is bonded to the surface. A bond here is a distance within about 0.4 Å of the sum of two covalent radii.", "scale": "The calculation gives only differences, so each functional is made to match one measured line of each element, which no shift depends on: N 1s at 405.52 eV in NH3 gas (as given by Jana and Herbert, 2023); C 1s at 290.84 eV in CH4 gas (as given by Wang and Chong, 2025); Hf 4f7/2 at 14.2 eV from the Fermi level in hafnium (as given by the X-Ray Data Booklet), with HSE06 made to match r²SCAN on HfCl4 gas instead; O 1s at 539.9 eV in H2O gas (as given by Ozaki et al., 2016). ", "known_errors": "Our lab check was on OH, water and small molecules on oxides, half of them on TiO₂. r²SCAN missed 14 measured shifts between two lines of one element in one sample by 0.30 eV on average, or 11% of their mean size (HSE06 by 0.31 eV and PBEsol by 0.29 eV), and by 1.1 at most, and had the right sign in 14 of the 14 of 0.2 eV or more. It missed 4 distances between lines of unlike elements by 0.34 eV on average, or 0.16% (HSE06 by 0.26 eV and PBEsol by 0.53 eV), and by 0.5 at most. That met our own marks. It had no case like this one, with such a species on this sort of substrate, so these values' errors may be larger. The scale of Hf is set in a metallic crystal, and carries over to other materials less well. On such scales r²SCAN's binding energies of gases were off from measurements by -0.1 to +0.1 eV for Sn, -1.2 to -0.3 eV for Ti, -1.1 to -0.3 eV for Cr, +0.3 to +0.4 eV for Fe and +0.2 to +0.9 eV for Co (at most 0.3%), and no other element was tested. A distance between such a line and another element's has that error too, and shifts between like compounds should be surer. On the molecules by which we chose the PAW files, r²SCAN's shifts differed on average from those of all-electron PySCF, whose whole core relaxes, by 0.04 eV for N (1%; 8 molecules; 0.02 eV in the final-state part alone), 0.05 eV for C (1%; 10 molecules; 0.03 eV in the final-state part alone), 0.04 eV for Hf (2%; 3 molecules; 0.25 eV in the final-state part alone) and 0.03 eV for O (2%; 8 molecules; 0.05 eV in the final-state part alone). In tests on a few insulators and semiconductors, a line moved by 0.03 eV on average and 0.16 at most with the holes twice as far apart, at the same coverage (21 holes, in PBEsol); by 0.03 eV on average and 0.10 at most with a thicker slab (9 holes, in PBEsol); by 0.01 eV on average and 0.08 at most with a finer k-mesh (15 holes, in PBEsol); by 0.03 eV on average and 0.13 at most with a cutoff of 600 eV and exact projectors (9 holes, in r²SCAN). Between our thin slabs of one compound, the distance of the substrate's own lines from each other varies by up to about 0.4 eV (0.7 in SrTiO₃). No shift of a surface species from a free molecule was checked against measurements, and such a one also has the error of the face's vacuum level. The lines are for this coverage, and include the field of the species in the other cells. In three PBEsol tests outside metals, a quarter of the coverage moved a line by 0.14 to 0.37 eV, or 14 to 27% of the species' change to the vacuum level. A line also depends on its structure: bonds 0.02 Å shorter moved one molecule's Hf 4f by 0.22 eV.", "substrate": {"about": "Its own lines are of a hole on one atom near the clean slab's middle, which is only 6 Å under its outermost atoms, moved by their initial-state shifts to the mean of that element's atoms there.", "binding_energy_eV": {"Hf 4f7/2": {"r²SCAN": 20.53, "HSE06": 20.5, "PBEsol": 20.19}, "O 1s": {"r²SCAN": 534.35, "HSE06": 534.35, "PBEsol": 534.51}}, "standard_deviation_of_those_atoms'_levels_in_r²SCAN_eV": {"Hf": 0.2, "O": 0.3}, "electronic_permittivity_in_the_slab's_middle_in_r²SCAN": 4.4, "change_of_the_vacuum_level_from_the_clean_face's_in_r²SCAN_eV": -0.16}, "lines": [{"line": "N 1s", "atom": "N1", "which_is": "N in pyrrole (which has no bond to the surface), bonded to H and 2 C", "atoms_like_it_with_itself": 1, "bond_lengths_ang": {"H": [1.01], "C": [1.36, 1.37]}, "height_over_the_clean_face's_outermost_heavy_atom_ang": -0.3, "binding_energy_eV": {"r²SCAN": 405.23, "HSE06": 405.28, "PBEsol": 405.2}, "shifts": [{"from": "free pyrrole's N bonded to H and 2 C", "eV": {"r²SCAN": -0.94, "HSE06": -0.9, "PBEsol": -1.05}, "initial-state_part_in_r²SCAN_eV": 0.32, "final-state_part_in_r²SCAN_eV": -1.26}], "in_r²SCAN": {"bader_charge_without_and_with_the_hole_e": [-1.34, -1.25], "species'_gain_of_bader_electrons_with_the_hole": 0.11, "correction_for_the_hole's_images_already_included_eV": 2.76}}, {"line": "C 1s", "atom": "C2", "which_is": "C in pyrrole (which has no bond to the surface), bonded to H, N and C", "atoms_like_it_with_itself": 2, "bond_lengths_ang": {"H": [1.08], "N": [1.37], "C": [1.37]}, "height_over_the_clean_face's_outermost_heavy_atom_ang": -0.6, "binding_energy_eV": {"r²SCAN": 289.89, "HSE06": 289.97, "PBEsol": 289.87}, "shifts": [{"from": "free pyrrole's C bonded to H, N and C", "eV": {"r²SCAN": -0.87, "HSE06": -0.84, "PBEsol": -0.97}, "initial-state_part_in_r²SCAN_eV": 0.43, "final-state_part_in_r²SCAN_eV": -1.3}], "in_r²SCAN": {"bader_charge_without_and_with_the_hole_e": [0.27, -0.76], "species'_gain_of_bader_electrons_with_the_hole": 0.12, "range_of_the_like_atoms'_initial-state_shifts_from_this_one_eV": [0.0, 0.13], "correction_for_the_hole's_images_already_included_eV": 2.72}}, {"line": "C 1s", "atom": "C3", "which_is": "C in pyrrole (which has no bond to the surface), bonded to H and 2 C", "atoms_like_it_with_itself": 2, "bond_lengths_ang": {"H": [1.08], "C": [1.37, 1.42]}, "height_over_the_clean_face's_outermost_heavy_atom_ang": -0.9, "binding_energy_eV": {"r²SCAN": 289.08, "HSE06": 289.13, "PBEsol": 289.08}, "shifts": [{"from": "free pyrrole's C bonded to H and 2 C", "eV": {"r²SCAN": -0.81, "HSE06": -0.8, "PBEsol": -0.91}, "initial-state_part_in_r²SCAN_eV": 0.51, "final-state_part_in_r²SCAN_eV": -1.32}], "in_r²SCAN": {"bader_charge_without_and_with_the_hole_e": [0.05, -1.23], "species'_gain_of_bader_electrons_with_the_hole": 0.11, "range_of_the_like_atoms'_initial-state_shifts_from_this_one_eV": [0.0, 0.1], "correction_for_the_hole's_images_already_included_eV": 2.72}}], "agreement_of_the_functionals": {"shifts_whose_sign_they_agree_on": 3, "shifts_whose_sign_they_disagree_on": 0, "their_mean_span": "0.13 eV, or 15% of the shifts' mean size"}, "structure": {"about": "In Å, with z along the outward normal. The atoms with lines are numbered, and the rest of the species and the slab's nearest atoms follow.", "cell_ang": [[11.045, 0.0, 0.0], [-0.301, 10.819, 0.0], [0.0, 0.0, 23.0]], "atoms": ["N1 0.00 0.00 0.00", "C2 0.56 1.21 -0.30", "C3 -0.45 2.10 -0.56", "C -1.68 1.39 -0.43", "C -1.36 0.08 -0.09", "H -0.34 3.15 -0.78", "H -2.67 1.81 -0.49", "H -1.99 -0.77 0.12", "H 0.51 -0.87 0.04", "H 1.63 1.34 -0.33", "O -8.06 3.45 -0.90", "H -7.51 -0.38 -0.66", "H -4.11 -1.28 -1.30", "O -3.99 -0.34 -1.52", "O -3.82 1.76 -3.02", "H -8.73 4.03 -0.53", "H -5.17 2.65 0.41", "O -5.37 2.66 -0.53", "O -8.81 1.10 -3.10", "O -0.45 -0.45 -2.83", "O -9.66 4.92 -2.33", "Hf -2.46 0.02 -2.95", "O -9.42 8.50 -2.27", "O -6.98 -0.30 -1.46", "O -3.46 -3.31 -1.18", "Hf -5.48 1.19 -2.07", "O -10.47 3.03 -3.94", "Hf -11.22 5.02 -3.58", "Hf -8.54 3.20 -3.00", "O -13.16 4.57 -3.34", "O -1.54 1.59 -3.91"]}, "run_times": ["the ground state of a slab in VASP, in PBEsol and then r²SCAN and then HSE06, with its answer to a field (115 atoms): 1,701 s on 16 vCPUs (Intel Xeon).", "a core hole of a slab in VASP, in PBEsol and then r²SCAN and then HSE06, 3 runs (115 atoms): 1,075 to 1,558 s each on 16 vCPUs (AMD EPYC, Intel Xeon)."]}